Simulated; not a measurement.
{"formula": "LiGaSe2", "space_group": "Pna2_1", "property": "relaxed structure and ground state", "method": {"name": "B3LYP", "program": "dft", "in_general": "The crystal is relaxed with density functional theory in a plane-wave PAW code, using B3LYP, a hybrid functional that was fitted to molecules, with a fifth of exact exchange, with spin. DFT starts from a learned potential's guess (PET-MAD or PET-OMat) where that lies near the starting structure, and from the starting structure too where the guess goes far. A few collinear magnetic orders are tried wherever a moment survives, and the relaxation keeps the starting symmetry unless such an order lowers it. All this is at 0 K, for perfectly ordered crystals, without zero-point energy, spin–orbit coupling, a Hubbard U or long-range dispersion forces. Here r²SCAN relaxes each crystal first and searches its magnetic orders. B3LYP then relaxes it again on a coarser k-mesh, and its energy is corrected to the usual mesh by the change that r²SCAN shows between the two. In HSE06, where we tested it, that leaves an error of about 2 meV per atom in an insulator, and up to 20 in a metal. Where both functionals give a crystal no moments and a gap of over 0.15 eV, and r²SCAN shows that the coarser mesh displaces its structure, that is corrected in the same way."}, "structure": {"cell": {"a": 6.992, "b": 8.361, "c": 6.695}, "sites": [["Li", "4a", 0.088, 0.123, 0], ["Ga", "4a", 0.0729, 0.626, 0.002], ["Se", "4a", 0.068, 0.6184, 0.3688], ["Se", "4a", 0.0943, 0.1339, 0.3864]], "relaxed_in": "B3LYP", "starting_structure": "a measured one from the Crystallography Open Database", "before_relaxation": {"space_group": "Pna2_1", "cell": {"a": 6.832, "b": 8.237, "c": 6.535}, "sites": [["Li", "4a", 0.09, 0.122, 0], ["Ga", "4a", 0.073, 0.6259, 0.0049], ["Se", "4a", 0.0661, 0.6186, 0.3727], ["Se", "4a", 0.0936, 0.1348, 0.3884]]}}, "values": {"volume_Å3_per_atom": 24.46, "density_g_per_cm3": 3.98, "formation_energy_eV_per_atom": -1.103, "band_gap_eV": 3.25, "least_direct_gap_eV": 3.25, "magnetic_order": "none"}, "measured": ["Measured at an unlisted temperature: a = 6.832 Å, b = 8.237 Å and c = 6.535 Å (Isaenko et al., Crystal Research and Technology 38, 379, 2003; COD 1531591). The relaxed volume is 6.4% larger. In the measured cell, the relaxed fractional coordinates put every atom within 0.03 Å of its measured place."], "notes_on_the_results": {"notes": ["Relaxed LiGaSe₂: space group Pna2_1, 16 atoms in the primitive cell, 24.46 Å³ per atom, 3.98 g/cm³", "Neighbours: Li has 4 Se at 2.56 to 2.61 Å [LiSe₄ tetrahedron]. Ga has 4 Se (1 at 2.44, 2 at 2.45 and 1 at 2.46 Å) [GaSe₄ tetrahedron]. Se1 has 2 Ga at 2.44 and 2.46 Å and 2 Li at 2.56 and 2.58 Å. Se2 has 2 Ga at 2.45 Å and 2 Li at 2.59 and 2.61 Å. The shortest Li–Ga distance is 3.98 Å.", "Formation energy: −1.103 eV per atom, from bcc Li (space group Im-3m), α-Ga (space group Cmce) and trigonal Se (space group P3_121).", "Magnetism: no moments.", "r²SCAN had relaxed the crystal to 23.45 Å³ per atom.", "Band gap (B3LYP): 3.25 eV, direct, at Γ. On this structure r²SCAN's gap is 2.51 eV, and direct."]}, "run_times": {"this_calculation": ["r²SCAN single point, 4 runs (16 atoms): from 23 s (3×3×3 k-mesh) to 62 s (36 k-points, spin-polarised) on 4 vCPUs (AMD EPYC), summing to 3.0 min.", "r²SCAN relaxation (16 atoms, 36 k-points, 4 steps): 9 s on 16 vCPUs (AMD EPYC).", "B3LYP relaxation (16 atoms, 3×3×3 k-mesh, 5 steps): 80 s on 16 vCPUs (AMD EPYC).", "r²SCAN single point with band energies (16 atoms, 36 k-points, bands at 72 k-points): 22 s on 16 vCPUs (AMD EPYC).", "r²SCAN single point with band energies (16 atoms, 36 k-points, bands at 5 k-points): 37 s on 4 vCPUs (AMD EPYC).", "B3LYP single point with band energies (16 atoms, 36 k-points, bands at 1 k-point): 70 s on 16 vCPUs (AMD EPYC).", "Together these used 63 vCPU-minutes."]}}